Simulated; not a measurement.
{"material": "Pd in Au", "family": "solutes and stacking faults in silver and gold", "design": {"metal": "Au", "solute": "Pd"}, "subject": "A solute's effect on the intrinsic stacking fault of an fcc metal", "method": "The DFT code: r²SCAN with PAW at 420 eV and Gaussian smearing of 0.2 eV, extrapolated to none. Periodic stacks of six close-packed layers of four atoms, with and without an intrinsic fault, have their atoms relaxed in a fixed cell, on a mesh of 15×15×5 k-points, or 17×17×6 in Cu. A solute's volume comes from the stress in a cube of 108 atoms, which the learned potential PET-OMat relaxes first. It has 6×6×6 k-points, or 3×3×3 where a solute off centre leaves too little symmetry, which moved three solutes' volumes by 0.3 to 0.8 Å³. Solutes from Ti to Co, Nb to Ru and Ta to Os are given a starting spin. If PET-OMat finds that a rattle lowers any stack with the solute, all four start from its rattled minima. Those stacks, and the ones with spin in Ag or Au, have 11×11×4 k-points, or 13×13×5 in Cu.", "check_against_measurements": {"summary": "Six pure metals' faults were compared with the medians of electron microscopy's values (among them Cockayne 1971, Stobbs 1971, Jenkins 1972, Carter 1977, Mills 1989 and Balk 2001), and the ratio between two of them was about 30% off. Five solutes' slopes were 1.6 mJ/m² off for each at.%, against 2.7 for predicting no change: Sn in Ag (Ruff 1967), and in Cu, where ours were all steeper, Al (Carter 1977 and others), Mn (Phil. Mag. A 56, 161, 1987), Zn (Howie 1961) and Ge (J. Phys. Soc. Japan 18 Suppl. II, 118, 1963), the last two being single alloys of 8 to 10 at.% that we set against other studies' pure Cu. A sixth, Mg in Al (Kritzinger 1967), whose measured change is within its own error, was missed by 36. Those slopes took the pure metal as the zero. After tests in thicker stacks the third layer replaced it, and the same five are then 0.95 mJ/m² off, which is no fresh test. Differences between solutes were tested only within Cu, while nothing checks a solute in Au or the added volume.", "properties": {"slope of the stacking-fault energy": {"bar": "missed, with an error of 1.6 mJ/m² on five solutes in Cu and Ag, which is just at the bar and beats the 2.7 of predicting no change, though counting an imprecise measurement in Al would make both about 15, and the slope's zero has since been changed", "least_change_taken_as_resolved": "2.4 mJ/m² per at.%"}}}, "limits": "All is at 0 K. The solute takes the place of a metal atom and lies at random, so it doesn't gather at the fault, and whether it would dissolve or precipitate isn't tested. Each solute has six images of itself two bond lengths away in its layer, with their spins parallel. The third layer is the slope's zero, which leaves out whatever the solute does from afar, as by swelling the lattice. For six solutes in Cu, five of them picked since their third layer lay far from the pure metal's value, stacks of twelve layers gave slopes within 1.0 mJ/m² of these with their own farthest layer as the zero, and within 2.6 with the pure metal as the zero. All four slopes that were checked in Cu were 0.4 to 1.2 mJ/m² too negative, so the sign of a slope smaller than that is unsure. A solute with spin starts from one state in each cell, and no lower one is sought. In the DFT code, another start lowered the unrelaxed stack with the solute beside the fault by 0.04 to 0.06 eV for Ti in Ag, by 0.02 for V in Au, and by under 0.01 for six other pairs. There 0.01 eV is 0.4 mJ/m² in the slope, so the sign of Ti's in Ag is unsure.", "values": [{"property": "volume that one dissolved atom adds", "value": -2.882, "unit": "Å³"}, {"property": "stacking-fault energy of the pure metal", "value": 32.428, "unit": "mJ/m²"}, {"property": "slope of the stacking-fault energy", "value": 2.693, "unit": "mJ/m² per at.%"}], "report": "Au is fcc here, with a = 4.124 Å and a bulk modulus of 153 GPa.\nIn the grain, Pd (in place of one Au, 12 neighbours at 2.89 Å and the next at 4.12) changes the volume by -2.88 Å³, or -16% of one Au atom's. The learned potential PET-OMat relaxed that cell, and r²SCAN's forces on it were too small to ask for a further step.\nAt 0 K, the intrinsic stacking fault of pure Au costs 32.4 mJ/m². With Pd as a quarter of the first, second or third layer from the fault, it costs 59.5, 41.3 or 33.5. In so thin a stack the solute's images can shift all three alike, so the third is taken as the zero. A random solution has the first two's differences from it on both sides of the fault, so each at.% changes the fault's energy by +2.69 mJ/m².", "cells": [{"cell": "clean grain", "dft_version": "0.2.0", "k_mesh": [6, 6, 6], "energy_eV": -1421658.4147126144, "stress_GPa": [[-0.0061, 0.0, 0.0], [0.0, -0.0061, 0.0], [0.0, 0.0, -0.0061]], "total_site_moment_bohr_magnetons": 0.0, "start_made_by": "the ideal lattice", "start_angstrom": {"symbols": ["Au", "Au", "Au", "Au", "Au", "Au", "Au", "Au", "Au", "Au", "Au", "Au", "Au", "Au", "Au", "Au", "Au", "Au", "Au", "Au", "Au", "Au", "Au", "Au", "Au", "Au", "Au", "Au", "Au", "Au", "Au", "Au", "Au", "Au", "Au", "Au", "Au", "Au", "Au", "Au", "Au", "Au", "Au", "Au", "Au", "Au", "Au", "Au", "Au", "Au", "Au", "Au", "Au", "Au", "Au", "Au", "Au", "Au", "Au", "Au", "Au", "Au", "Au", "Au", "Au", "Au", "Au", "Au", "Au", "Au", "Au", "Au", "Au", "Au", "Au", "Au", "Au", "Au", "Au", "Au", "Au", "Au", "Au", "Au", "Au", "Au", "Au", "Au", "Au", "Au", "Au", "Au", "Au", "Au", "Au", "Au", "Au", "Au", "Au", "Au", "Au", "Au", "Au", "Au", "Au", "Au", "Au", "Au"], "cell": [[12.3729, 0.0, 0.0], [0.0, 12.3729, 0.0], [0.0, 0.0, 12.3729]], "positions": [[0.0, 0.0, 0.0], [0.0, 2.06215, 2.06215], [2.06215, 0.0, 2.06215], [2.06215, 2.06215, 0.0], [0.0, 0.0, 4.1243], [0.0, 2.06215, 6.18645], [2.06215, 0.0, 6.18645], [2.06215, 2.06215, 4.1243], [0.0, 0.0, 8.2486], [0.0, 2.06215, 10.31075], [2.06215, 0.0, 10.31075], [2.06215, 2.06215, 8.2486], [0.0, 4.1243, 0.0], [0.0, 6.18645, 2.06215], [2.06215, 4.1243, 2.06215], [2.06215, 6.18645, 0.0], [0.0, 4.1243, 4.1243], [0.0, 6.18645, 6.18645], [2.06215, 4.1243, 6.18645], [2.06215, 6.18645, 4.1243], [0.0, 4.1243, 8.2486], [0.0, 6.18645, 10.31075], [2.06215, 4.1243, 10.31075], [2.06215, 6.18645, 8.2486], [0.0, 8.2486, 0.0], [0.0, 10.31075, 2.06215], [2.06215, 8.2486, 2.06215], [2.06215, 10.31075, 0.0], [0.0, 8.2486, 4.1243], [0.0, 10.31075, 6.18645], [2.06215, 8.2486, 6.18645], [2.06215, 10.31075, 4.1243], [0.0, 8.2486, 8.2486], [0.0, 10.31075, 10.31075], [2.06215, 8.2486, 10.31075], [2.06215, 10.31075, 8.2486], [4.1243, 0.0, 0.0], [4.1243, 2.06215, 2.06215], [6.18645, 0.0, 2.06215], [6.18645, 2.06215, 0.0], [4.1243, 0.0, 4.1243], [4.1243, 2.06215, 6.18645], [6.18645, 0.0, 6.18645], [6.18645, 2.06215, 4.1243], [4.1243, 0.0, 8.2486], [4.1243, 2.06215, 10.31075], [6.18645, 0.0, 10.31075], [6.18645, 2.06215, 8.2486], [4.1243, 4.1243, 0.0], [4.1243, 6.18645, 2.06215], [6.18645, 4.1243, 2.06215], [6.18645, 6.18645, 0.0], [4.1243, 4.1243, 4.1243], [4.1243, 6.18645, 6.18645], [6.18645, 4.1243, 6.18645], [6.18645, 6.18645, 4.1243], [4.1243, 4.1243, 8.2486], [4.1243, 6.18645, 10.31075], [6.18645, 4.1243, 10.31075], [6.18645, 6.18645, 8.2486], [4.1243, 8.2486, 0.0], [4.1243, 10.31075, 2.06215], [6.18645, 8.2486, 2.06215], [6.18645, 10.31075, 0.0], [4.1243, 8.2486, 4.1243], [4.1243, 10.31075, 6.18645], [6.18645, 8.2486, 6.18645], [6.18645, 10.31075, 4.1243], [4.1243, 8.2486, 8.2486], [4.1243, 10.31075, 10.31075], [6.18645, 8.2486, 10.31075], [6.18645, 10.31075, 8.2486], [8.2486, 0.0, 0.0], [8.2486, 2.06215, 2.06215], [10.31075, 0.0, 2.06215], [10.31075, 2.06215, 0.0], [8.2486, 0.0, 4.1243], [8.2486, 2.06215, 6.18645], [10.31075, 0.0, 6.18645], [10.31075, 2.06215, 4.1243], [8.2486, 0.0, 8.2486], [8.2486, 2.06215, 10.31075], [10.31075, 0.0, 10.31075], [10.31075, 2.06215, 8.2486], [8.2486, 4.1243, 0.0], [8.2486, 6.18645, 2.06215], [10.31075, 4.1243, 2.06215], [10.31075, 6.18645, 0.0], [8.2486, 4.1243, 4.1243], [8.2486, 6.18645, 6.18645], [10.31075, 4.1243, 6.18645], [10.31075, 6.18645, 4.1243], [8.2486, 4.1243, 8.2486], [8.2486, 6.18645, 10.31075], [10.31075, 4.1243, 10.31075], [10.31075, 6.18645, 8.2486], [8.2486, 8.2486, 0.0], [8.2486, 10.31075, 2.06215], [10.31075, 8.2486, 2.06215], [10.31075, 10.31075, 0.0], [8.2486, 8.2486, 4.1243], [8.2486, 10.31075, 6.18645], [10.31075, 8.2486, 6.18645], [10.31075, 10.31075, 4.1243], [8.2486, 8.2486, 8.2486], [8.2486, 10.31075, 10.31075], [10.31075, 8.2486, 10.31075], [10.31075, 10.31075, 8.2486]]}, "relaxed_by_dft_angstrom": {"symbols": ["Au", "Au", "Au", "Au", "Au", "Au", "Au", "Au", "Au", "Au", "Au", "Au", "Au", "Au", "Au", "Au", "Au", "Au", "Au", "Au", "Au", "Au", "Au", "Au", "Au", "Au", "Au", "Au", "Au", "Au", "Au", "Au", "Au", "Au", "Au", "Au", "Au", "Au", "Au", "Au", "Au", "Au", "Au", "Au", "Au", "Au", "Au", "Au", "Au", "Au", "Au", "Au", "Au", "Au", "Au", "Au", "Au", "Au", "Au", "Au", "Au", "Au", "Au", "Au", "Au", "Au", "Au", "Au", "Au", "Au", "Au", "Au", "Au", "Au", "Au", "Au", "Au", "Au", "Au", "Au", "Au", "Au", "Au", "Au", "Au", "Au", "Au", "Au", "Au", "Au", "Au", "Au", "Au", "Au", "Au", "Au", "Au", "Au", "Au", "Au", "Au", "Au", "Au", "Au", "Au", "Au", "Au", "Au"], "cell": [[12.3729, 0.0, 0.0], [0.0, 12.3729, 0.0], [0.0, 0.0, 12.3729]], "positions": [[0.0, 0.0, 0.0], [0.0, 2.06215, 2.06215], [2.06215, 0.0, 2.06215], [2.06215, 2.06215, 0.0], [0.0, 0.0, 4.1243], [0.0, 2.06215, 6.18645], [2.06215, 0.0, 6.18645], [2.06215, 2.06215, 4.1243], [0.0, 0.0, 8.2486], [0.0, 2.06215, 10.31075], [2.06215, 0.0, 10.31075], [2.06215, 2.06215, 8.2486], [0.0, 4.1243, 0.0], [0.0, 6.18645, 2.06215], [2.06215, 4.1243, 2.06215], [2.06215, 6.18645, 0.0], [0.0, 4.1243, 4.1243], [0.0, 6.18645, 6.18645], [2.06215, 4.1243, 6.18645], [2.06215, 6.18645, 4.1243], [0.0, 4.1243, 8.2486], [0.0, 6.18645, 10.31075], [2.06215, 4.1243, 10.31075], [2.06215, 6.18645, 8.2486], [0.0, 8.2486, 0.0], [0.0, 10.31075, 2.06215], [2.06215, 8.2486, 2.06215], [2.06215, 10.31075, 0.0], [0.0, 8.2486, 4.1243], [0.0, 10.31075, 6.18645], [2.06215, 8.2486, 6.18645], [2.06215, 10.31075, 4.1243], [0.0, 8.2486, 8.2486], [0.0, 10.31075, 10.31075], [2.06215, 8.2486, 10.31075], [2.06215, 10.31075, 8.2486], [4.1243, 0.0, 0.0], [4.1243, 2.06215, 2.06215], [6.18645, 0.0, 2.06215], [6.18645, 2.06215, 0.0], [4.1243, 0.0, 4.1243], [4.1243, 2.06215, 6.18645], [6.18645, 0.0, 6.18645], [6.18645, 2.06215, 4.1243], [4.1243, 0.0, 8.2486], [4.1243, 2.06215, 10.31075], [6.18645, 0.0, 10.31075], [6.18645, 2.06215, 8.2486], [4.1243, 4.1243, 0.0], [4.1243, 6.18645, 2.06215], [6.18645, 4.1243, 2.06215], [6.18645, 6.18645, 0.0], [4.1243, 4.1243, 4.1243], [4.1243, 6.18645, 6.18645], [6.18645, 4.1243, 6.18645], [6.18645, 6.18645, 4.1243], [4.1243, 4.1243, 8.2486], [4.1243, 6.18645, 10.31075], [6.18645, 4.1243, 10.31075], [6.18645, 6.18645, 8.2486], [4.1243, 8.2486, 0.0], [4.1243, 10.31075, 2.06215], [6.18645, 8.2486, 2.06215], [6.18645, 10.31075, 0.0], [4.1243, 8.2486, 4.1243], [4.1243, 10.31075, 6.18645], [6.18645, 8.2486, 6.18645], [6.18645, 10.31075, 4.1243], [4.1243, 8.2486, 8.2486], [4.1243, 10.31075, 10.31075], [6.18645, 8.2486, 10.31075], [6.18645, 10.31075, 8.2486], [8.2486, 0.0, 0.0], [8.2486, 2.06215, 2.06215], [10.31075, 0.0, 2.06215], [10.31075, 2.06215, 0.0], [8.2486, 0.0, 4.1243], [8.2486, 2.06215, 6.18645], [10.31075, 0.0, 6.18645], [10.31075, 2.06215, 4.1243], [8.2486, 0.0, 8.2486], [8.2486, 2.06215, 10.31075], [10.31075, 0.0, 10.31075], [10.31075, 2.06215, 8.2486], [8.2486, 4.1243, 0.0], [8.2486, 6.18645, 2.06215], [10.31075, 4.1243, 2.06215], [10.31075, 6.18645, 0.0], [8.2486, 4.1243, 4.1243], [8.2486, 6.18645, 6.18645], [10.31075, 4.1243, 6.18645], [10.31075, 6.18645, 4.1243], [8.2486, 4.1243, 8.2486], [8.2486, 6.18645, 10.31075], [10.31075, 4.1243, 10.31075], [10.31075, 6.18645, 8.2486], [8.2486, 8.2486, 0.0], [8.2486, 10.31075, 2.06215], [10.31075, 8.2486, 2.06215], [10.31075, 10.31075, 0.0], [8.2486, 8.2486, 4.1243], [8.2486, 10.31075, 6.18645], [10.31075, 8.2486, 6.18645], [10.31075, 10.31075, 4.1243], [8.2486, 8.2486, 8.2486], [8.2486, 10.31075, 10.31075], [10.31075, 8.2486, 10.31075], [10.31075, 10.31075, 8.2486]]}}, {"cell": "grain with one Pd", "site": "in place of one Au, 12 neighbours at 2.89 Å and the next at 4.12", "energy_from_the_grain_eV": 0.0, "k_mesh": [6, 6, 6], "energy_eV": -1415481.0512407438, "stress_GPa": [[0.2264, -0.0, -0.0], [-0.0, 0.2264, -0.0], [-0.0, -0.0, 0.2264]], "total_site_moment_bohr_magnetons": 0.0, "start_made_by": "relaxation in the learned potential PET-OMat", "start_angstrom": {"symbols": ["Pd", "Au", "Au", "Au", "Au", "Au", "Au", "Au", "Au", "Au", "Au", "Au", "Au", "Au", "Au", "Au", "Au", "Au", "Au", "Au", "Au", "Au", "Au", "Au", "Au", "Au", "Au", "Au", "Au", "Au", "Au", "Au", "Au", "Au", "Au", "Au", "Au", "Au", "Au", "Au", "Au", "Au", "Au", "Au", "Au", "Au", "Au", "Au", "Au", "Au", "Au", "Au", "Au", "Au", "Au", "Au", "Au", "Au", "Au", "Au", "Au", "Au", "Au", "Au", "Au", "Au", "Au", "Au", "Au", "Au", "Au", "Au", "Au", "Au", "Au", "Au", "Au", "Au", "Au", "Au", "Au", "Au", "Au", "Au", "Au", "Au", "Au", "Au", "Au", "Au", "Au", "Au", "Au", "Au", "Au", "Au", "Au", "Au", "Au", "Au", "Au", "Au", "Au", "Au", "Au", "Au", "Au", "Au"], "cell": [[12.3729, 0.0, 0.0], [0.0, 12.3729, 0.0], [0.0, 0.0, 12.3729]], "positions": [[0.001141, 0.002503, 0.005775], [0.001141, 2.047709, 2.050981], [2.046348, 0.002503, 2.050981], [2.046348, 2.047709, 0.005775], [0.001141, 0.002503, 4.130347], [0.001141, 2.065063, 6.192225], [2.063701, 0.002503, 6.192225], [2.060024, 2.061386, 4.125465], [0.001141, 0.002503, 8.254103], [0.001141, 2.047709, 10.333469], [2.046348, 0.002503, 10.333469], [2.060024, 2.061386, 8.258985], [0.001141, 4.127075, 0.005775], [0.001141, 6.188953, 2.068335], [2.060024, 4.122193, 2.064658], [2.063701, 6.188953, 0.005775], [0.001141, 4.120018, 4.12329], [0.001141, 6.188953, 6.192225], [2.061578, 4.125734, 6.192225], [2.061578, 6.188953, 4.129006], [0.001141, 4.120018, 8.26116], [0.001141, 6.188953, 10.316116], [2.060024, 4.122193, 10.319792], [2.061578, 6.188953, 8.255444], [0.001141, 8.250831, 0.005775], [0.001141, 10.330197, 2.050981], [2.060024, 8.255713, 2.064658], [2.046348, 10.330197, 0.005775], [0.001141, 8.257888, 4.12329], [0.001141, 10.312844, 6.192225], [2.061578, 8.252172, 6.192225], [2.060024, 10.31652, 4.125465], [0.001141, 8.257888, 8.26116], [0.001141, 10.330197, 10.333469], [2.060024, 8.255713, 10.319792], [2.060024, 10.31652, 8.258985], [4.125714, 0.002503, 0.005775], [4.120831, 2.061386, 2.064658], [6.187591, 0.002503, 2.068335], [6.187591, 2.065063, 0.005775], [4.118657, 0.002503, 4.12329], [4.124372, 2.06294, 6.192225], [6.187591, 0.002503, 6.192225], [6.187591, 2.06294, 4.129006], [4.118657, 0.002503, 8.26116], [4.120831, 2.061386, 10.319792], [6.187591, 0.002503, 10.316116], [6.187591, 2.06294, 8.255444], [4.118657, 4.120018, 0.005775], [4.124372, 6.188953, 2.066212], [6.187591, 4.125734, 2.066212], [6.187591, 6.188953, 0.005775], [4.123424, 4.124786, 4.128058], [4.124452, 6.188953, 6.192225], [6.187591, 4.125813, 6.192225], [6.187591, 6.188953, 4.129085], [4.123424, 4.124786, 8.256392], [4.124372, 6.188953, 10.318238], [6.187591, 4.125734, 10.318238], [6.187591, 6.188953, 8.255365], [4.118657, 8.257888, 0.005775], [4.120831, 10.31652, 2.064658], [6.187591, 8.252172, 2.066212], [6.187591, 10.312844, 0.005775], [4.123424, 8.25312, 4.128058], [4.124372, 10.314966, 6.192225], [6.187591, 8.252093, 6.192225], [6.187591, 10.314966, 4.129006], [4.123424, 8.25312, 8.256392], [4.120831, 10.31652, 10.319792], [6.187591, 8.252172, 10.318238], [6.187591, 10.314966, 8.255444], [8.249469, 0.002503, 0.005775], [8.254352, 2.061386, 2.064658], [10.328835, 0.002503, 2.050981], [10.328835, 2.047709, 0.005775], [8.256526, 0.002503, 4.12329], [8.25081, 2.06294, 6.192225], [10.311482, 0.002503, 6.192225], [10.315158, 2.061386, 4.125465], [8.256526, 0.002503, 8.26116], [8.254352, 2.061386, 10.319792], [10.328835, 0.002503, 10.333469], [10.315158, 2.061386, 8.258985], [8.256526, 4.120018, 0.005775], [8.25081, 6.188953, 2.066212], [10.315158, 4.122193, 2.064658], [10.311482, 6.188953, 0.005775], [8.251759, 4.124786, 4.128058], [8.250731, 6.188953, 6.192225], [10.313604, 4.125734, 6.192225], [10.313604, 6.188953, 4.129006], [8.251759, 4.124786, 8.256392], [8.25081, 6.188953, 10.318238], [10.315158, 4.122193, 10.319792], [10.313604, 6.188953, 8.255444], [8.256526, 8.257888, 0.005775], [8.254352, 10.31652, 2.064658], [10.315158, 8.255713, 2.064658], [10.328835, 10.330197, 0.005775], [8.251759, 8.25312, 4.128058], [8.25081, 10.314966, 6.192225], [10.313604, 8.252172, 6.192225], [10.315158, 10.31652, 4.125465], [8.251759, 8.25312, 8.256392], [8.254352, 10.31652, 10.319792], [10.315158, 8.255713, 10.319792], [10.315158, 10.31652, 8.258985]]}, "relaxed_by_dft_angstrom": {"symbols": ["Pd", "Au", "Au", "Au", "Au", "Au", "Au", "Au", "Au", "Au", "Au", "Au", "Au", "Au", "Au", "Au", "Au", "Au", "Au", "Au", "Au", "Au", "Au", "Au", "Au", "Au", "Au", "Au", "Au", "Au", "Au", "Au", "Au", "Au", "Au", "Au", "Au", "Au", "Au", "Au", "Au", "Au", "Au", "Au", "Au", "Au", "Au", "Au", "Au", "Au", "Au", "Au", "Au", "Au", "Au", "Au", "Au", "Au", "Au", "Au", "Au", "Au", "Au", "Au", "Au", "Au", "Au", "Au", "Au", "Au", "Au", "Au", "Au", "Au", "Au", "Au", "Au", "Au", "Au", "Au", "Au", "Au", "Au", "Au", "Au", "Au", "Au", "Au", "Au", "Au", "Au", "Au", "Au", "Au", "Au", "Au", "Au", "Au", "Au", "Au", "Au", "Au", "Au", "Au", "Au", "Au", "Au", "Au"], "cell": [[12.3729, 0.0, 0.0], [0.0, 12.3729, 0.0], [0.0, 0.0, 12.3729]], "positions": [[0.001141, 0.002503, 0.005775], [0.001141, 2.047709, 2.050981], [2.046347, 0.002503, 2.050981], [2.046347, 2.047709, 0.005775], [0.001141, 0.002503, 4.130347], [0.001141, 2.065063, 6.192225], [2.063701, 0.002503, 6.192225], [2.060024, 2.061386, 4.125465], [0.001141, 0.002503, 8.254103], [0.001141, 2.047709, 10.333469], [2.046347, 0.002503, 10.333469], [2.060024, 2.061386, 8.258985], [0.001141, 4.127075, 0.005775], [0.001141, 6.188953, 2.068335], [2.060024, 4.122193, 2.064658], [2.063701, 6.188953, 0.005775], [0.001141, 4.120018, 4.12329], [0.001141, 6.188953, 6.192225], [2.061578, 4.125734, 6.192225], [2.061578, 6.188953, 4.129006], [0.001141, 4.120018, 8.26116], [0.001141, 6.188953, 10.316116], [2.060024, 4.122193, 10.319792], [2.061578, 6.188953, 8.255444], [0.001141, 8.250831, 0.005775], [0.001141, 10.330197, 2.050981], [2.060024, 8.255713, 2.064658], [2.046347, 10.330197, 0.005775], [0.001141, 8.257888, 4.12329], [0.001141, 10.312844, 6.192225], [2.061578, 8.252172, 6.192225], [2.060024, 10.31652, 4.125465], [0.001141, 8.257888, 8.26116], [0.001141, 10.330197, 10.333469], [2.060024, 8.255713, 10.319792], [2.060024, 10.31652, 8.258985], [4.125713, 0.002503, 0.005775], [4.120831, 2.061386, 2.064658], [6.187591, 0.002503, 2.068335], [6.187591, 2.065063, 0.005775], [4.118656, 0.002503, 4.12329], [4.124372, 2.06294, 6.192225], [6.187591, 0.002503, 6.192225], [6.187591, 2.06294, 4.129006], [4.118656, 0.002503, 8.26116], [4.120831, 2.061386, 10.319792], [6.187591, 0.002503, 10.316116], [6.187591, 2.06294, 8.255444], [4.118656, 4.120018, 0.005775], [4.124372, 6.188953, 2.066212], [6.187591, 4.125734, 2.066212], [6.187591, 6.188953, 0.005775], [4.123424, 4.124786, 4.128058], [4.124451, 6.188953, 6.192225], [6.187591, 4.125813, 6.192225], [6.187591, 6.188953, 4.129085], [4.123424, 4.124786, 8.256392], [4.124372, 6.188953, 10.318238], [6.187591, 4.125734, 10.318238], [6.187591, 6.188953, 8.255365], [4.118656, 8.257888, 0.005775], [4.120831, 10.31652, 2.064658], [6.187591, 8.252172, 2.066212], [6.187591, 10.312844, 0.005775], [4.123424, 8.25312, 4.128058], [4.124372, 10.314966, 6.192225], [6.187591, 8.252093, 6.192225], [6.187591, 10.314966, 4.129006], [4.123424, 8.25312, 8.256392], [4.120831, 10.31652, 10.319792], [6.187591, 8.252172, 10.318238], [6.187591, 10.314966, 8.255444], [8.249469, 0.002503, 0.005775], [8.254351, 2.061386, 2.064658], [10.328835, 0.002503, 2.050981], [10.328835, 2.047709, 0.005775], [8.256526, 0.002503, 4.12329], [8.25081, 2.06294, 6.192225], [10.311482, 0.002503, 6.192225], [10.315158, 2.061386, 4.125465], [8.256526, 0.002503, 8.26116], [8.254351, 2.061386, 10.319792], [10.328835, 0.002503, 10.333469], [10.315158, 2.061386, 8.258985], [8.256526, 4.120018, 0.005775], [8.25081, 6.188953, 2.066212], [10.315158, 4.122193, 2.064658], [10.311482, 6.188953, 0.005775], [8.251758, 4.124786, 4.128058], [8.250731, 6.188953, 6.192225], [10.313604, 4.125734, 6.192225], [10.313604, 6.188953, 4.129006], [8.251758, 4.124786, 8.256392], [8.25081, 6.188953, 10.318238], [10.315158, 4.122193, 10.319792], [10.313604, 6.188953, 8.255444], [8.256526, 8.257888, 0.005775], [8.254351, 10.31652, 2.064658], [10.315158, 8.255713, 2.064658], [10.328835, 10.330197, 0.005775], [8.251758, 8.25312, 4.128058], [8.25081, 10.314966, 6.192225], [10.313604, 8.252172, 6.192225], [10.315158, 10.31652, 4.125465], [8.251758, 8.25312, 8.256392], [8.254351, 10.31652, 10.319792], [10.315158, 8.255713, 10.319792], [10.315158, 10.31652, 8.258985]]}}, {"cell": "close-packed stack, pure, with no fault", "dft_version": "0.2.0", "k_mesh": [15, 15, 5], "energy_eV": -315924.10330173257, "stress_GPa": [[-0.015, 0.0, -0.0], [0.0, -0.015, -0.0], [-0.0, -0.0, -0.097]], "total_site_moment_bohr_magnetons": 0.0, "start_made_by": "the ideal lattice", "start_angstrom": {"symbols": ["Au", "Au", "Au", "Au", "Au", "Au", "Au", "Au", "Au", "Au", "Au", "Au", "Au", "Au", "Au", "Au", "Au", "Au", "Au", "Au", "Au", "Au", "Au", "Au"], "cell": [[5.832217, -0.0, -0.0], [2.916108, 5.050848, -0.0], [0.0, -0.0, 14.285955]], "positions": [[0.0, 0.0, 0.0], [1.458054, 2.525424, -0.0], [2.916108, -0.0, -0.0], [4.374163, 2.525424, -0.0], [1.458054, 0.841808, 2.380993], [2.916108, 3.367232, 2.380993], [4.374163, 0.841808, 2.380993], [5.832217, 3.367232, 2.380993], [2.916108, 1.683616, 4.761985], [4.374163, 4.20904, 4.761985], [5.832217, 1.683616, 4.761985], [7.290271, 4.20904, 4.761985], [4.374163, 2.525424, 7.142978], [2.916108, -0.0, 7.142978], [1.458054, 2.525424, 7.142978], [-0.0, -0.0, 7.142978], [5.832217, 3.367232, 9.52397], [4.374163, 0.841808, 9.52397], [2.916108, 3.367232, 9.52397], [1.458054, 0.841808, 9.52397], [7.290271, 4.20904, 11.904963], [5.832217, 1.683616, 11.904963], [4.374163, 4.20904, 11.904963], [2.916108, 1.683616, 11.904963]]}, "relaxed_by_dft_angstrom": {"symbols": ["Au", "Au", "Au", "Au", "Au", "Au", "Au", "Au", "Au", "Au", "Au", "Au", "Au", "Au", "Au", "Au", "Au", "Au", "Au", "Au", "Au", "Au", "Au", "Au"], "cell": [[5.832217, 0.0, 0.0], [2.916108, 5.050848, 0.0], [0.0, 0.0, 14.285955]], "positions": [[0.0, 0.0, 0.0], [1.458054, 2.525424, 0.0], [2.916109, 0.0, 0.0], [4.374163, 2.525424, 0.0], [1.458054, 0.841808, 2.380993], [2.916108, 3.367232, 2.380993], [4.374163, 0.841808, 2.380993], [5.832217, 3.367232, 2.380993], [2.916108, 1.683616, 4.761985], [4.374162, 4.20904, 4.761985], [5.832217, 1.683616, 4.761985], [7.290271, 4.20904, 4.761985], [4.374163, 2.525424, 7.142978], [2.916109, 0.0, 7.142978], [1.458054, 2.525424, 7.142978], [0.0, 0.0, 7.142978], [5.832217, 3.367232, 9.52397], [4.374163, 0.841808, 9.52397], [2.916108, 3.367232, 9.52397], [1.458054, 0.841808, 9.52397], [7.290271, 4.20904, 11.904963], [5.832217, 1.683616, 11.904963], [4.374162, 4.20904, 11.904963], [2.916108, 1.683616, 11.904963]]}}, {"cell": "close-packed stack, pure, with a fault", "dft_version": "0.2.0", "k_mesh": [15, 15, 5], "energy_eV": -315924.04367956345, "stress_GPa": [[0.1428, 0.0055, 0.0061], [0.0055, 0.1492, -0.0035], [0.0061, -0.0035, -0.6227]], "total_site_moment_bohr_magnetons": 0.0, "start_made_by": "the ideal lattice", "start_angstrom": {"symbols": ["Au", "Au", "Au", "Au", "Au", "Au", "Au", "Au", "Au", "Au", "Au", "Au", "Au", "Au", "Au", "Au", "Au", "Au", "Au", "Au", "Au", "Au", "Au", "Au"], "cell": [[5.832217, -0.0, -0.0], [2.916108, 5.050848, -0.0], [-1.458054, 0.841808, 14.285955]], "positions": [[0.0, 0.0, 0.0], [1.458054, 2.525424, -0.0], [2.916108, -0.0, -0.0], [4.374163, 2.525424, -0.0], [1.458054, 0.841808, 2.380993], [2.916108, 3.367232, 2.380993], [4.374163, 0.841808, 2.380993], [5.832217, 3.367232, 2.380993], [2.916108, 1.683616, 4.761985], [4.374163, 4.20904, 4.761985], [5.832217, 1.683616, 4.761985], [7.290271, 4.20904, 4.761985], [4.374163, 2.525424, 7.142978], [5.832217, 5.050848, 7.142978], [1.458054, 2.525424, 7.142978], [2.916108, 5.050848, 7.142978], [5.832217, 3.367232, 9.52397], [4.374163, 0.841808, 9.52397], [2.916108, 3.367232, 9.52397], [1.458054, 0.841808, 9.52397], [1.458054, 4.20904, 11.904963], [0.0, 1.683616, 11.904963], [4.374163, 4.20904, 11.904963], [2.916108, 1.683616, 11.904963]]}, "relaxed_by_dft_angstrom": {"symbols": ["Au", "Au", "Au", "Au", "Au", "Au", "Au", "Au", "Au", "Au", "Au", "Au", "Au", "Au", "Au", "Au", "Au", "Au", "Au", "Au", "Au", "Au", "Au", "Au"], "cell": [[5.832217, 0.0, 0.0], [2.916108, 5.050848, 0.0], [-1.458054, 0.841808, 14.285955]], "positions": [[-7.6e-05, 4.4e-05, 0.008715], [1.457978, 2.525468, 0.008715], [2.916033, 4.4e-05, 0.008715], [4.374087, 2.525468, 0.008715], [1.45807, 0.841799, 2.394103], [2.916124, 3.367223, 2.394103], [4.374178, 0.841799, 2.394103], [5.832232, 3.367223, 2.394103], [2.916099, 1.683621, 4.766628], [4.374153, 4.209045, 4.766628], [5.832208, 1.683621, 4.766628], [7.290262, 4.209045, 4.766628], [4.374172, 2.525419, 7.138335], [5.832226, 5.050843, 7.138335], [1.458063, 2.525419, 7.138335], [2.916117, 5.050843, 7.138335], [5.832201, 3.367241, 9.51086], [4.374147, 0.841817, 9.51086], [2.916093, 3.367241, 9.51086], [1.458039, 0.841817, 9.51086], [1.45813, 4.208996, 11.896248], [7.6e-05, 1.683572, 11.896248], [4.374238, 4.208996, 11.896248], [2.916184, 1.683572, 11.896248]]}}, {"cell": "close-packed stack, one Pd, with no fault", "k_mesh": [15, 15, 5], "energy_eV": -309746.7247067407, "stress_GPa": [[-0.0248, -0.0, -0.0], [-0.0, -0.0248, -0.0], [-0.0, -0.0, 0.1207]], "total_site_moment_bohr_magnetons": 0.0, "start_made_by": "the ideal lattice", "start_angstrom": {"symbols": ["Pd", "Au", "Au", "Au", "Au", "Au", "Au", "Au", "Au", "Au", "Au", "Au", "Au", "Au", "Au", "Au", "Au", "Au", "Au", "Au", "Au", "Au", "Au", "Au"], "cell": [[5.819489, 0.0, 0.0], [2.909744, 5.039825, 0.0], [0.0, 0.0, 14.254778]], "positions": [[0.0, 0.0, 0.0], [1.454872, 2.519913, 0.0], [2.909744, 0.0, 0.0], [4.364617, 2.519913, 0.0], [1.454872, 0.839971, 2.375796], [2.909744, 3.359883, 2.375796], [4.364617, 0.839971, 2.375796], [5.819489, 3.359883, 2.375796], [2.909744, 1.679942, 4.751593], [4.364617, 4.199854, 4.751593], [5.819489, 1.679942, 4.751593], [7.274361, 4.199854, 4.751593], [4.364617, 2.519913, 7.127389], [2.909744, -0.0, 7.127389], [1.454872, 2.519913, 7.127389], [-0.0, -0.0, 7.127389], [5.819489, 3.359883, 9.503185], [4.364617, 0.839971, 9.503185], [2.909744, 3.359883, 9.503185], [1.454872, 0.839971, 9.503185], [7.274361, 4.199854, 11.878982], [5.819489, 1.679942, 11.878982], [4.364617, 4.199854, 11.878982], [2.909744, 1.679942, 11.878982]]}, "relaxed_by_dft_angstrom": {"symbols": ["Pd", "Au", "Au", "Au", "Au", "Au", "Au", "Au", "Au", "Au", "Au", "Au", "Au", "Au", "Au", "Au", "Au", "Au", "Au", "Au", "Au", "Au", "Au", "Au"], "cell": [[5.819489, 0.0, 0.0], [2.909744, 5.039825, 0.0], [0.0, 0.0, 14.254778]], "positions": [[0.0, 0.0, -0.0], [1.454872, 2.519913, -0.0], [2.909745, 0.0, -0.0], [4.364617, 2.519913, -0.0], [1.446742, 0.835277, 2.343383], [2.909744, 3.369272, 2.343383], [4.372747, 0.835277, 2.343383], [5.819489, 3.359883, 2.3704], [2.909744, 1.679942, 4.729176], [4.363085, 4.200739, 4.740573], [5.819489, 1.678173, 4.740573], [7.275893, 4.200739, 4.740573], [4.364617, 2.519913, 7.127389], [2.909745, 0.0, 7.127389], [1.454872, 2.519913, 7.127389], [0.0, 0.0, 7.127389], [5.819489, 3.359883, 9.525602], [4.366149, 0.839087, 9.514205], [2.909744, 3.361652, 9.514205], [1.45334, 0.839087, 9.514205], [7.282491, 4.204548, 11.911395], [5.819489, 1.670553, 11.911395], [4.356486, 4.204548, 11.911395], [2.909744, 1.679942, 11.884378]]}}, {"cell": "close-packed stack, one Pd in layer 1 from a fault", "k_mesh": [15, 15, 5], "energy_eV": -309746.615830967, "stress_GPa": [[0.1531, 0.0007, -0.005], [0.0007, 0.154, 0.0029], [-0.005, 0.0029, -0.5614]], "total_site_moment_bohr_magnetons": 0.0, "start_made_by": "the ideal lattice", "start_angstrom": {"symbols": ["Pd", "Au", "Au", "Au", "Au", "Au", "Au", "Au", "Au", "Au", "Au", "Au", "Au", "Au", "Au", "Au", "Au", "Au", "Au", "Au", "Au", "Au", "Au", "Au"], "cell": [[5.819489, 0.0, 0.0], [2.909744, 5.039825, 0.0], [-1.454872, 0.839971, 14.254778]], "positions": [[0.0, 0.0, 0.0], [1.454872, 2.519913, 0.0], [2.909744, 0.0, 0.0], [4.364617, 2.519913, 0.0], [1.454872, 0.839971, 2.375796], [2.909744, 3.359883, 2.375796], [4.364617, 0.839971, 2.375796], [5.819489, 3.359883, 2.375796], [2.909744, 1.679942, 4.751593], [4.364617, 4.199854, 4.751593], [5.819489, 1.679942, 4.751593], [7.274361, 4.199854, 4.751593], [4.364617, 2.519913, 7.127389], [5.819489, 5.039825, 7.127389], [1.454872, 2.519913, 7.127389], [2.909744, 5.039825, 7.127389], [5.819489, 3.359883, 9.503185], [4.364617, 0.839971, 9.503185], [2.909744, 3.359883, 9.503185], [1.454872, 0.839971, 9.503185], [1.454872, 4.199854, 11.878982], [-0.0, 1.679942, 11.878982], [4.364617, 4.199854, 11.878982], [2.909744, 1.679942, 11.878982]]}, "relaxed_by_dft_angstrom": {"symbols": ["Pd", "Au", "Au", "Au", "Au", "Au", "Au", "Au", "Au", "Au", "Au", "Au", "Au", "Au", "Au", "Au", "Au", "Au", "Au", "Au", "Au", "Au", "Au", "Au"], "cell": [[5.819489, 0.0, 0.0], [2.909744, 5.039825, 0.0], [-1.454872, 0.839971, 14.254778]], "positions": [[2.4e-05, -1.4e-05, 0.013455], [1.452512, 2.521275, 0.008058], [2.909619, -0.002543, 0.007384], [4.366756, 2.521293, 0.007384], [1.447479, 0.835371, 2.358802], [2.910031, 3.368586, 2.358802], [4.372342, 0.835511, 2.35765], [5.819346, 3.359966, 2.38129], [2.910061, 1.679759, 4.734043], [4.364027, 4.200194, 4.747137], [5.819408, 1.678948, 4.74511], [7.275181, 4.200422, 4.74511], [4.363809, 2.518975, 7.123501], [5.819897, 5.040993, 7.123501], [1.455767, 2.519396, 7.122258], [2.909406, 5.04002, 7.12193], [5.821567, 3.358683, 9.502577], [4.365101, 0.839691, 9.504187], [2.907591, 3.359353, 9.503137], [1.454254, 0.842101, 9.503137], [1.454296, 4.209371, 11.90138], [-0.00853, 1.675683, 11.90138], [4.364951, 4.199661, 11.876832], [2.917947, 1.675206, 11.899735]]}}, {"cell": "close-packed stack, one Pd in layer 2 from a fault", "k_mesh": [15, 15, 5], "energy_eV": -309746.6491754459, "stress_GPa": [[0.1444, -0.0004, -0.0082], [-0.0004, 0.144, 0.0047], [-0.0082, 0.0047, -0.4678]], "total_site_moment_bohr_magnetons": 0.0, "start_made_by": "the ideal lattice", "start_angstrom": {"symbols": ["Au", "Au", "Au", "Au", "Pd", "Au", "Au", "Au", "Au", "Au", "Au", "Au", "Au", "Au", "Au", "Au", "Au", "Au", "Au", "Au", "Au", "Au", "Au", "Au"], "cell": [[5.819489, 0.0, 0.0], [2.909744, 5.039825, 0.0], [-1.454872, 0.839971, 14.254778]], "positions": [[0.0, 0.0, 0.0], [1.454872, 2.519913, 0.0], [2.909744, 0.0, 0.0], [4.364617, 2.519913, 0.0], [1.454872, 0.839971, 2.375796], [2.909744, 3.359883, 2.375796], [4.364617, 0.839971, 2.375796], [5.819489, 3.359883, 2.375796], [2.909744, 1.679942, 4.751593], [4.364617, 4.199854, 4.751593], [5.819489, 1.679942, 4.751593], [7.274361, 4.199854, 4.751593], [4.364617, 2.519913, 7.127389], [5.819489, 5.039825, 7.127389], [1.454872, 2.519913, 7.127389], [2.909744, 5.039825, 7.127389], [5.819489, 3.359883, 9.503185], [4.364617, 0.839971, 9.503185], [2.909744, 3.359883, 9.503185], [1.454872, 0.839971, 9.503185], [1.454872, 4.199854, 11.878982], [-0.0, 1.679942, 11.878982], [4.364617, 4.199854, 11.878982], [2.909744, 1.679942, 11.878982]]}, "relaxed_by_dft_angstrom": {"symbols": ["Au", "Au", "Au", "Au", "Pd", "Au", "Au", "Au", "Au", "Au", "Au", "Au", "Au", "Au", "Au", "Au", "Au", "Au", "Au", "Au", "Au", "Au", "Au", "Au"], "cell": [[5.819489, 0.0, 0.0], [2.909744, 5.039825, 0.0], [-1.454872, 0.839971, 14.254778]], "positions": [[0.008449, 0.005859, 0.039549], [1.454022, 2.509666, 0.039549], [2.900036, 0.005605, 0.040874], [4.364191, 2.520158, 0.01354], [1.454692, 0.840075, 2.39155], [2.909274, 3.360155, 2.386428], [4.364391, 0.839882, 2.386994], [5.819453, 3.360123, 2.386994], [2.901811, 1.675361, 4.725318], [4.364617, 4.209015, 4.725318], [5.82739, 1.67538, 4.724842], [7.274196, 4.199949, 4.749183], [4.364619, 2.519911, 7.101411], [5.818632, 5.040319, 7.113767], [1.455113, 2.518848, 7.112735], [2.910787, 5.040149, 7.112735], [5.818636, 3.358528, 9.490571], [4.365364, 0.841388, 9.490571], [2.911117, 3.359091, 9.49293], [1.454613, 0.840121, 9.489437], [1.452728, 4.201092, 11.881662], [0.001171, 1.679266, 11.884321], [4.367893, 4.20186, 11.883751], [2.909646, 1.676101, 11.883751]]}}, {"cell": "close-packed stack, one Pd in layer 3 from a fault", "k_mesh": [15, 15, 5], "energy_eV": -309746.6633192663, "stress_GPa": [[0.1328, -0.0015, -0.0092], [-0.0015, 0.1311, 0.0053], [-0.0092, 0.0053, -0.4064]], "total_site_moment_bohr_magnetons": 0.0, "start_made_by": "the ideal lattice", "start_angstrom": {"symbols": ["Au", "Au", "Au", "Au", "Au", "Au", "Au", "Au", "Pd", "Au", "Au", "Au", "Au", "Au", "Au", "Au", "Au", "Au", "Au", "Au", "Au", "Au", "Au", "Au"], "cell": [[5.819489, 0.0, 0.0], [2.909744, 5.039825, 0.0], [-1.454872, 0.839971, 14.254778]], "positions": [[0.0, 0.0, 0.0], [1.454872, 2.519913, 0.0], [2.909744, 0.0, 0.0], [4.364617, 2.519913, 0.0], [1.454872, 0.839971, 2.375796], [2.909744, 3.359883, 2.375796], [4.364617, 0.839971, 2.375796], [5.819489, 3.359883, 2.375796], [2.909744, 1.679942, 4.751593], [4.364617, 4.199854, 4.751593], [5.819489, 1.679942, 4.751593], [7.274361, 4.199854, 4.751593], [4.364617, 2.519913, 7.127389], [5.819489, 5.039825, 7.127389], [1.454872, 2.519913, 7.127389], [2.909744, 5.039825, 7.127389], [5.819489, 3.359883, 9.503185], [4.364617, 0.839971, 9.503185], [2.909744, 3.359883, 9.503185], [1.454872, 0.839971, 9.503185], [1.454872, 4.199854, 11.878982], [-0.0, 1.679942, 11.878982], [4.364617, 4.199854, 11.878982], [2.909744, 1.679942, 11.878982]]}, "relaxed_by_dft_angstrom": {"symbols": ["Au", "Au", "Au", "Au", "Au", "Au", "Au", "Au", "Pd", "Au", "Au", "Au", "Au", "Au", "Au", "Au", "Au", "Au", "Au", "Au", "Au", "Au", "Au", "Au"], "cell": [[5.819489, 0.0, 0.0], [2.909744, 5.039825, 0.0], [-1.454872, 0.839971, 14.254778]], "positions": [[-0.000656, 0.000379, 0.031791], [1.454702, 2.520011, 0.017591], [2.90925, 0.000803, 0.017407], [4.363674, 2.519939, 0.017407], [1.463203, 0.845185, 2.417998], [2.909394, 3.350062, 2.417998], [4.355586, 0.845185, 2.418131], [5.81919, 3.360056, 2.393337], [2.909628, 1.680009, 4.755869], [4.364424, 4.199966, 4.755599], [5.819339, 1.679954, 4.755327], [7.274276, 4.199978, 4.755327], [4.35647, 2.514755, 7.093174], [5.819882, 5.049459, 7.093174], [1.463363, 2.51501, 7.092619], [2.909523, 5.039953, 7.11761], [5.820007, 3.359584, 9.46898], [4.363973, 0.840343, 9.48368], [2.909804, 3.358501, 9.480808], [1.4561, 0.84061, 9.480808], [1.454349, 4.199074, 11.872357], [0.000414, 1.680785, 11.872357], [4.36643, 4.198808, 11.867815], [2.910519, 1.679495, 11.870615]]}}], "run_times": ["r²SCAN equation of state in the DFT code (1 atoms): 14 s on 16 vCPUs (Intel Xeon).", "vibrations with the learned potential PET-OMat (108 atoms): 68 s on 16 vCPUs (Intel Xeon).", "search for sites, and vibrations, with the learned potential PET-OMat (108 atoms): 79 s on 16 vCPUs (AMD EPYC).", "r²SCAN relaxation, 4 runs (24 to 108 atoms): 36 to 220 s each on 16 vCPUs (AMD EPYC).", "r²SCAN relaxation, 4 runs (24 atoms): 57 to 1,018 s each on 60 vCPUs (AMD EPYC).", "search for states of lower symmetry with the learned potential PET-OMat (24 atoms): 13 s on 16 vCPUs (AMD EPYC)."]}